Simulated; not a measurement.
{"formula": "PuRuGaH2", "space_group": "Cmcm", "property": "Mössbauer parameters", "of": {"nucleus": "99Ru"}, "method": {"name": "r²SCAN", "program": "dft", "known_error": "In our tests its isomer shifts missed 11 measured ones by 0.06 mm/s on average, of a range of 1.9."}, "notes": ["The parameters are for atoms at rest. Velocities are for the γ ray of 89.4 keV. The coupling is eQVzz, for the excited level's tabulated quadrupole moment Q of +231 mb (Stone, IAEA, INDC(NDS)-0833, 2021).", "The hyperfine field rests on the calculated magnetic order, leaves out its orbital and dipolar parts, which can be as large, and isn't given as a value. In our tests on two oxides, with parallel spins, it was 0.9 and 2.9 times the measured one.", "The isomer shift is against Ru metal, from the density at the nucleus by a straight line that is fitted to the measured shifts of 11 sites. Four of those are complex ions, which we calculated in salts of our own choice. We haven't compared this nucleus's calculated couplings with measured ones.", "Spin–orbit coupling is left out, which can move the gradients at and beside Pu. In our tests it moved some heavy elements' by next to nothing, and Bi's in Bi₂Se₃ by over half.", "The gradients are those of the magnetic state, whose order, uneven filling of the orbitals or slight distortion can give a site a gradient or an asymmetry that the structure's symmetry forbids.", "Where the asymmetry is near 1, the signs and Vzz's axis say little.", "The remaining notes are on the crystal's structure and ground state.", "A partly filled 5f shell has several states in r²SCAN, and a calculation can end in one that is up to 0.1 eV per atom above the lowest, with another gap and another ranking of the magnetic orders. In our tests, r²SCAN's volumes for metals with moments on plutonium ran from 6% too small to 10% too large.", "The ground state's moments on plutonium are the spins alone, without the orbital moments that spin–orbit coupling brings. The real moments on plutonium, and their order, may be quite different, and in many such metals they vanish.", "DFT can miss strong correlation in the 5f bands of plutonium, so the real states at the Fermi level may be quite different.", "r²SCAN can give a metal moments that are too large, or that the real one lacks, and can choose the wrong order."], "values": {"sites": {"Ru": {"isomer_shift_mm_per_s": -0.38, "quadrupole_coupling_mm_per_s": 0.6, "Vzz_1e21_V_per_m2": 7.75, "asymmetry": 0.85, "Vzz_axis": "along a", "contact_hyperfine_field_T": null}}}, "structure": {"cell": {"a": 3.878, "b": 10.697, "c": 6.007}, "sites": [["Pu", "4c", 0, 0.3032, 0.25], ["Ru", "4a", 0, 0, 0], ["Ga", "4c", 0, 0.579, 0.25], ["H", "8f", 0, 0.1608, 0.5472]], "relaxed_in": "r²SCAN", "starting_structure": "a calculated one from the Alexandria database"}, "ground_state": {"method": "r²SCAN", "program": "dft", "energy_above_hull_meV_per_atom": 0, "magnetic_order": "antiferromagnetic"}, "notes_on_the_results": {"notes": ["At Ru the calculation gives a contact hyperfine field of size 0.1 T.", "By Löwdin's projections, Ru's d orbitals hold 7.37 electrons, and dxy + dx²−y² − (dxz + dyz)/2 − dz² is −0.13, with z along the axis of Vzz. These counts move charge from anions to cations, so they compare only between sites with like neighbours, and to about 0.03 electron. A positive imbalance makes Vzz more positive, but uneven p orbitals, which aren't counted, often outweigh it.", "The remaining notes are on the crystal's structure and ground state.", "Against the structure on which the magnetic orders were first compared, the lowest one's relaxation shifts atoms by up to 0.08 Å."]}, "run_times": {"this_property": ["r²SCAN single point with electric field gradients, 2 runs (20 atoms, spin-polarised): 36 s (352 k-points) and 69 s (756 k-points) on 16 vCPUs (Intel Xeon).", "r²SCAN single point (20 atoms, 352 k-points, spin-polarised): 43 s on 16 vCPUs (Intel Xeon).", "Together these used 39 vCPU-minutes."]}}